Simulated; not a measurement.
{"formula": "AgMgGaF6", "space_group": "P-31c", "property": "point defect", "of": {"defect": "interstitial F"}, "method": {"name": "r²SCAN supercell at one k-point, searched from several starting structures in PBEsol, corrected for its size, and set against HSE06's band edges", "program": "VASP 6.6.1, with our DFT code for the band edges and the permittivity, and pydefect 0.10.1 for the correction"}, "notes": ["Charges from +1 to −1 were calculated, in a supercell of 72 atoms whose images lie 10.3 Å apart. There, at one mean-value k-point, away from Γ, VASP relaxed nine defect structures with PBEsol, and then, with r²SCAN, the best at each charge that the defect held. A relaxation stops, often at its first step in the second functional, once it is predicted to gain under 4 meV more in the first or 8 meV in the second, and that gain is counted. One that runs out of steps may have up to 50 meV left. The size correction (after Kumagai and Oba) uses a static permittivity of 5.6.", "Only its likeliest places were calculated, so a lower one may have been missed. Only the nearest neighbours are listed, so longer bonds may be left out.", "The remaining notes are on the crystal's structure and ground state.", "r²SCAN puts Cu's and Ag's filled d levels too high, so such a compound's gap is typically 1 to 2 eV too narrow, and can close."], "caution": "Some of these results are doubtful; see the notes after them.", "structure": {"cell": {"a": 5.202, "c": 10.284}, "sites": [["Ag", "2b", 0, 0, 0], ["Mg", "2c", "1/3", "2/3", 0.25], ["Ga", "2d", "2/3", "1/3", 0.25], ["F", "12i", 0.0132, 0.3806, 0.6482]], "relaxed_in": "r²SCAN", "starting_structure": "a calculated one from the Alexandria database"}, "values": {"stable_charges": null, "transition_levels": null, "formation_energy_with_fermi_level_at_valence_band_top_eV": null, "formation_energy_with_fermi_level_in_mid_gap_eV": null}, "ground_state": {"method": "r²SCAN", "program": "our DFT code", "energy_above_hull_meV_per_atom": 28, "magnetic_order": "none"}, "notes_on_the_results": {"notes": ["The band edges are HSE06's, by our DFT code, 4.6 eV apart. Aligned by the mean electrostatic potential, HSE06's valence-band top lies 1.13 eV below r²SCAN's, and its conduction-band bottom 0.55 eV above r²SCAN's, whose gap is 2.88 eV with the supercell's settings. Unless it is said below, a deep level stays put while those edges move, so its depth changes by that edge's shift.", "The defect's levels aren't settled, since at a charge of +1 a run didn't finish or didn't settle.", "The study goes on without counting those runs of the defect, so none of the numbers below is settled. That leaves no calculated state at a charge of +1, though one there may be stable. It may lie far lower, so any formation energy below may be far too high, and any charge beyond those that were calculated is a guess. As the Fermi level rises through the gap, the defect's charge goes from 0 to −1. (0/−1) lies 2.30 eV above the valence-band top and 2.26 eV below the conduction-band bottom: its hole traps itself on a single Ag (one with 7 F neighbours). That comes from the closed shell's own orbital, counted from the band edge, which avoids the self-interaction that spreads such a carrier. This level moves with that edge, so HSE06's shift is no part of its depth. A missing state could only deepen the acceptor level.", "At a charge of −1, it has 1 Ga at 2.03 Å, 1 Mg at 2.14 Å, 3 F at 2.29 to 2.45 Å and 2 Ag at 2.45 to 2.58 Å, and one F atom has moved 0.8 Å away from it. At a charge of 0 the defect has the trapped hole. 78% of its orbital is on one Ag, with 12% on one F nearby. The Ag's 7 bonds to F, of 2.45 to 2.67 Å, change by between −0.52 and +0.53 Å. The Ag moves 0.37 Å relative to those neighbours.", "Formation energy, not settled: 0.27 eV with the Fermi level in mid-gap (0.27 eV at the valence-band top and −1.98 eV at the conduction-band bottom), under the conditions of growth that favour the defect most, with a chemical potential, counted from the element at 0 K, of −1.48 eV for F, in equilibrium with solid GaF₃ from the Materials Project, solid MgF₂ from the Materials Project, solid Ag₂MgGaF₇ (structure by analogy) and solid AgF₂ from the Materials Project. Under the conditions that favour it least, it costs 0.98 eV more. Where the energy is below zero, the defect would form until it had moved the Fermi level. These energies put the crystal 28 meV per atom above its competing phases of other formulas, which is within the functional's error, so it is taken as level with them, which narrows the chemical potentials' range or fixes them.", "At a charge of 0 the defect can capture an electron from the conduction-band bottom, which frees 2.26 eV. Its luminescence isn't settled, since its levels aren't, so these numbers are only for information. The atoms then move, by 10.6 amu^½ Å in mass-weighted distance, and give 1.72 eV to phonons, so the emission peaks at 0.53 eV. Of that relaxation, 0.50 eV is the correction for the cell's size, mostly for the ions' polarisation beyond it. The motion and its forces are only those within the cell. By the forces that set off that motion, the phonons' mean energy is 51 meV, and so the Huang–Rhys factor is 34. That makes the band 0.70 eV wide at half its height in the cold, and 0.80 eV at 300 K. The two states' parabolas cross 0.04 eV up, which is the classical barrier to capture without light. Any error in HSE06's gap passes into these energies.", "At a charge of +1 at least one starting structure didn't settle, or rearranged the whole cell, and is left out."], "on_the_method": {"known_error": "This sort of defect wasn't checked systematically, but donors' levels deeper than 0.1 eV were 0.4 eV from measured ones on average, and anion vacancies' 0.6 eV; formation energies were 0.5 eV off for Schottky and Frenkel pairs, nearly all in halides, and a like calculation of neutral oxygen vacancies was 0.8 eV off."}}, "run_times": {"this_property": ["Our DFT code, r²SCAN single point, 2 runs (18 atoms): 8 s (48 k-points) and 14 s (196 k-points) on 4 vCPUs (AMD EPYC).", "Our DFT code, HSE06 single point with band energies (18 atoms, 48 k-points, bands at 2 k-points): 78 s on 16 vCPUs (Intel Xeon).", "Our DFT code, r²SCAN single point with band energies (18 atoms, 108 k-points, bands at 4 k-points): 12 s on 4 vCPUs (AMD EPYC).", "Our DFT code, r²SCAN DFPT Γ-point phonons, permittivity and Born charges with their ground state (18 atoms, 75 k-points, further k-points of its own for the field's response): 42 s on 16 vCPUs (AMD EPYC).", "pydefect, finite-size charge corrections, 15 runs: 1 to 3 s each on 4 vCPUs, summing to 32 s.", "Its runs, timed or not, include those on the perfect crystal, and any on an element, but not those behind its hull of competing phases."]}}